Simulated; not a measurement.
{"formula": "EuCrO4", "space_group": "I4_1/amd", "property": "magnetic moments under pressure", "method": {"name": "r²SCAN, from cells of slightly less and more volume with the shape and atoms relaxed, at 0 K", "program": "dft", "known_error": "In our tests of r²SCAN on three strongly magnetic metals, the net moment's fall with pressure was within 12% of the measured one in two of them, but three times too small in YFe₂, and in 29 crystals whose d ln m/d ln V was 1 or more, another meta-GGA found no magnetic order in half, and typically differed by a factor of two in the rest."}, "notes": ["The remaining notes are on the crystal's structure and ground state.", "r²SCAN can make the volume of a compound of divalent Eu 5% too small. It also binds trivalent Eu too weakly, by about 0.6 eV for each Eu atom beyond its usual error, in our test against measurement.", "r²SCAN can give a metal moments that are too large, or that the real one lacks, and can choose the wrong order."], "caution": "The crystal's structure or ground state is in some doubt; see the notes after the results.", "structure": {"origin_choice": 2, "cell": {"a": 7.328, "c": 6.371}, "sites": [["Eu", "4a", 0, 0.75, 0.125], ["Cr", "4b", 0, 0.25, 0.375], ["O", "16h", 0, 0.071, 0.2138]], "relaxed_in": "r²SCAN", "starting_structure": "a measured one from the Crystallography Open Database"}, "values": {"log_moment_slope_with_log_volume": -0.01, "hydrostatic_bulk_modulus_GPa": 89.4}, "ground_state": {"method": "r²SCAN", "program": "dft", "energy_above_hull_meV_per_atom": 0, "magnetic_order": "ferromagnetic"}, "notes_on_the_results": {"notes": ["With 2% less and more volume (steps of 0.02 in ln V), and the shape and atoms relaxed, in the same magnetic order, the pressure changes by +1.90 and −1.68 GPa, which is a bulk modulus of 89.4 GPa. Each 1% of volume changes a by 0.40% and c by 0.20%.", "The integral of the spin density's size, which is 1.22 μB per atom, changes by +0.01% when squeezed and by −0.02% when stretched, so d ln m/d ln V is −0.01. The net moment doesn't change.", "The remaining notes are on the crystal's structure and ground state.", "Its Eu has a moment of about 6 μB, which marks it as trivalent, or nearly so. The real trivalent ion has no moment in its ground state, since its orbital moment, which is left out here, cancels its spin. r²SCAN also puts its one empty majority-spin 4f level at or just above the Fermi level, which closes any real gap or makes it far too narrow.", "The Cr ions lie on a symmetry axis and, by a rough count from the net moment, may have their d level partly filled, and no run started from a Jahn–Teller distortion that alternates from ion to ion. So r²SCAN could have missed a gap that needs such a distortion, or an order of the orbitals or charges.", "r²SCAN puts europium's filled 4f states too high, which often closes a gap, and then makes its magnetic order unreliable. In that functional the crystal's electrons nearly fill whole bands, so the real one may well be a semiconductor."]}, "run_times": {"this_property": ["r²SCAN relaxation in a fixed cell, 5 runs (12 atoms, 8×8×8 k-mesh, spin-polarised): from 18 s (2 steps) to 38 s (4 steps) on 16 vCPUs (AMD EPYC), summing to 2.1 min."]}}